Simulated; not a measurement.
{"formula": "Ca3BiTe", "space_group": "Cmce", "property": "refractive index and optical absorption", "method": {"name": "r²SCAN with spin–orbit coupling, by independent particles, with the shift that would give HSE06's gap without the coupling, and without excitons, local fields or phonons", "program": "dft", "known_error": "In our tests it missed 15 measured gaps of compounds of Tl, Pb or Bi by 0.4 eV on average, mostly too low, and eight refractive indices were 4% too high."}, "notes": ["Each transition is smeared by 0.1 eV, which limits how well an onset is placed.", "The remaining notes are on the crystal's structure and ground state.", "Without spin–orbit coupling, the gap in r²SCAN+rVV10 of a compound of Pb, Bi or Po can be far wider than the real one, as it is in PbTe and Bi₂Te₃."], "caution": "Some of these results are doubtful; see the notes after them.", "structure": {"cell": {"a": 13.375, "b": 11.396, "c": 8.55}, "sites": [["Ca", "8f", 0, 0.0767, 0.2186], ["Ca", "16g", 0.1506, 0.1507, 0.5862], ["Bi", "8e", 0.25, 0.0992, 0.25], ["Te", "8f", 0, 0.182, 0.883]], "relaxed_in": "r²SCAN+rVV10", "starting_structure": "a calculated one from the Alexandria database"}, "values": {"refractive_index_at_long_wavelengths": 3.24, "electronic_permittivity": 10.5, "refractive_index_at_589_nm": 3.4, "refractive_index_at_589_nm_by_polarisation": {"along a": 3.05, "along b": 3.61, "along c": 3.51}, "birefringence_at_long_wavelengths": 0.063, "birefringence_at_589_nm": 0.551, "abbe_number": null, "onset_of_direct_absorption_at_1_per_μm_eV": 0.86, "onset_above_band_gap_eV": 0.29, "onset_of_direct_absorption_at_10_per_μm_eV": 1.22, "direct_absorption_at_589_nm_per_μm": 19, "efficiency_of_an_ideal_solar_cell_0.5_μm_thick_by_direct_absorption_percent": 14.7}, "ground_state": {"method": "r²SCAN+rVV10", "program": "dft", "energy_above_hull_meV_per_atom": 83, "magnetic_order": "none"}, "notes_on_the_results": {"notes": ["Every transition is moved up by 0.14 eV, which without the coupling would make the least direct gap 0.75 eV, as in HSE06. The coupling leaves r²SCAN's least direct gap as it is. It narrows r²SCAN's band gap by 0.01 eV, and the same change turns the 0.58 eV in HSE06 into 0.57 eV.", "The absorption at 589 nm is rough: near that height above the edge, a sum on this k-mesh without the coupling is up to 20% off the converged absorption. The absorption that is given below without the coupling is the converged one.", "Some polarisation reaches 1 per μm at 0.79 eV, and at 1.00 eV all of them do, a spread of 0.21 eV. By axis, it is first reached at 1.00 eV along a, 0.88 eV along b and 0.79 eV along c.", "Up to 8 eV, the mean ε₂, smoothed by 0.1 eV, has peaks of 9.6 at 2.9 eV and 9.5 at 4.3 eV.", "Light of 589 nm lies above the direct gap, so the index there is the real part of a complex one, which we haven't tested and which can change fast with the wavelength. The mean index rises by 0.1751 from 656 to 486 nm, for an Abbe number of 13.7, which doesn't count, since the crystal absorbs at or near those wavelengths.", "Sunlight (AM1.5G) offers 63.9 mA/cm² above the band gap of 0.57 eV, of which a film 500 nm thick on a mirror, with no reflection at its front, absorbs 53.8 by direct transitions. With only the radiative loss of a perfect absorber with that gap, a film's efficiency would be 14.7%.", "Without the coupling, by the same functional and shift, absorption would reach 1 per μm at 0.88 eV, which is 0.30 eV above its band gap of 0.58 eV; the spread between polarisations would be 0.22 eV; at 589 nm the absorption would be 12 per μm and the index 3.24; a film's efficiency would be 15.0%.", "The onsets share the error of HSE06's gap. In our tests on 27 semiconductors to which it gave under 1 eV, HSE06 missed the measured gap by 0.2 eV on average."]}, "run_times": {"this_property": ["r²SCAN single point (20 atoms, 3×3×3 k-mesh): 27 s on 4 vCPUs (AMD EPYC).", "r²SCAN single point (20 atoms, 72 k-points): 11 s on 16 vCPUs (AMD EPYC).", "r²SCAN single point with band energies, 2 runs (20 atoms, 36 k-points): 13 s (bands at 15 k-points) and 27 s (bands at 56 k-points) on 16 vCPUs (AMD EPYC).", "HSE06 single point with band energies (20 atoms, 3×3×3 k-mesh, bands at 6 k-points): 32 s on 32 vCPUs (AMD EPYC).", "r²SCAN+SOC single point with band energies (20 atoms, 24 k-points, with a search for the band edges over many further k-points): 31 s on 16 vCPUs (AMD EPYC).", "r²SCAN+SOC ground state and band symmetries (20 atoms, 4×4×4 k-mesh): 5.3 min on 16 vCPUs (AMD EPYC).", "r²SCAN+SOC single point with independent-particle optics (20 atoms, 75 k-points, 600-point k-mesh for the optics, 588 bands): 20 min on 16 vCPUs (AMD EPYC).", "r²SCAN single point with independent-particle optics (20 atoms, 75 k-points, 600-point k-mesh for the optics, 294 bands): 1.8 min on 16 vCPUs (AMD EPYC).", "r²SCAN single point with independent-particle optics (20 atoms, 48 k-points, 12-point k-mesh for the optics, 294 bands, k·p interpolation between the k-points): 2.8 min on 4 vCPUs (AMD EPYC).", "Together these used 8.2 vCPU-hours."]}}